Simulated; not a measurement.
{"formula": "Tl3BSe3", "space_group": "P2_1/m", "property": "electronic permittivity and Born charges", "method": {"name": "HSE06 perturbation theory, with the ions held, on the structure from r²SCAN+rVV10", "program": "dft", "known_error": "In our tests of HSE06 on 19 crystals without moments, the electronic permittivity was typically 2% from the measured one, and at worst 35% too low."}, "notes": ["The indices and the reflectance, at normal incidence, hold well below the gap and above the vibrations, and the polarisability is by Clausius and Mossotti's relation. A single permittivity is a mean over directions, and the single index and the reflectance follow from the mean electronic permittivity. The principal indices are listed lowest first, and the birefringence is their spread.", "Tensors have x along a and y in the plane of a and b, and a Born tensor is that of the atom at its site's listed position, with a row for each direction of the field. An element's sites are numbered in the structure's order.", "The structure's stability wasn't tested in HSE06.", "The values leave out spin–orbit coupling.", "The remaining notes are on the crystal's structure and ground state.", "Without spin–orbit coupling, a narrow gap in r²SCAN+rVV10 of a compound of Sb, Te, Hg or Tl can be too wide as well as too narrow.", "With spin–orbit coupling a gap in r²SCAN+rVV10 is usually too narrow, so it needn't be nearer the real one than the gap without."], "caution": "Some of these results are doubtful; see the notes after them.", "values": {"electronic_permittivity": 8.51, "refractive_index": 2.92, "principal_refractive_indices": [2.719, 3.009, 3.012], "birefringence": 0.294, "reflectance_below_the_gap": 0.239, "electronic_polarisability_Å3_per_formula_unit": 32.4, "electronic_permittivity_tensor": [[8.43, 0, 0.82], [0, 9.06, 0], [0.82, 0, 8.03]], "born_charges_e": [{"site": "Tl1", "mean": 2.1, "tensor": [[2.26, 0, 0.23], [0, 2.06, 0], [0.39, 0, 1.99]]}, {"site": "Tl2", "mean": 2.11, "tensor": [[2.06, 0.06, 0.1], [-0.07, 1.99, -0.24], [-0.02, -0.16, 2.28]]}, {"site": "B", "mean": 1.37, "tensor": [[1.24, 0, 1.62], [0, 2.56, 0], [1.8, 0, 0.3]]}, {"site": "Se1", "mean": -2.54, "tensor": [[-2.25, 0, -0.54], [0, -2.91, 0], [-0.58, 0, -2.45]]}, {"site": "Se2", "mean": -2.58, "tensor": [[-2.69, -0.06, -0.75], [-0.04, -2.85, -0.22], [-0.78, -0.07, -2.2]]}]}, "structure": {"cell": {"a": 5.546, "b": 10.098, "c": 6.832, "beta": 97.01}, "sites": [["Tl", "2e", 0.1921, 0.25, 0.0201], ["Tl", "4f", 0.2679, 0.5571, 0.6672], ["B", "2e", 0.6071, 0.25, 0.7389], ["Se", "2e", 0.3106, 0.25, 0.5519], ["Se", "4f", 0.2456, 0.5822, 0.1669]], "relaxed_in": "r²SCAN+rVV10", "starting_structure": "a measured one from the Crystallography Open Database"}, "ground_state": {"method": "r²SCAN+rVV10", "program": "dft", "energy_above_hull_meV_per_atom": 0, "magnetic_order": "none"}, "notes_on_the_results": {"notes": ["Those differ slightly, which adds to the error of any difference between the runs, and can by itself fail a check.", "The field's first k-mesh was too coarse, so HSE06's response is from a finer one.", "Where the gap without exact exchange is narrow or closed, as it is here, HSE06's electronic permittivity can be far off."]}, "run_times": {"this_property": ["HSE06 single point (14 atoms, 24 k-points): 13 s on 16 vCPUs (AMD EPYC).", "HSE06 DFPT permittivity and Born charges with their ground state (14 atoms, 24 k-points): 17 min on 32 vCPUs (Intel Xeon).", "r²SCAN DFPT permittivity and Born charges with their ground state (14 atoms, 24 k-points): 60 s on 16 vCPUs (AMD EPYC).", "r²SCAN DFPT permittivity and Born charges with their ground state (14 atoms, 60 k-points, further k-points of its own for the field's response): 1.8 min on 16 vCPUs (AMD EPYC).", "HSE06 DFPT permittivity and Born charges with their ground state (14 atoms, 90 k-points, further k-points of its own for the field's response): 7.6 min on 32 vCPUs (Intel Xeon).", "Together these used 14 vCPU-hours."]}}